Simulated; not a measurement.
{"formula": "TlV5S8", "space_group": "Cm", "property": "refractive index and optical absorption", "method": {"name": "r²SCAN by independent particles, moved to HSE06's gap, without excitons, local fields, phonons or spin–orbit coupling", "program": "dft", "known_error": "We have no test on magnets, and in our tests on 54 other crystals with direct gaps over 1.2 eV, it missed the refractive index measured below the gap by 3% on average."}, "notes": ["HSE06 can open a false gap in a magnetic chalcogenide, pnictide or intermetallic compound of V, Cr, Fe, Co or Ni that is really a metal, or make a real gap far too wide: in one of our tests three times the measured one.", "The onsets share the error of HSE06's gap. In our tests on 44 magnetic insulators of 3d metals, HSE06 missed the measured gap, mostly an edge of absorption, by 0.7 eV on average, and was usually too wide.", "Coordinates of k are in the reciprocal axes of the conventional cell.", "The remaining notes are on the crystal's structure and ground state.", "r²SCAN can choose the wrong magnetic order, or give one to a crystal that really has none."], "caution": "Some of these results are doubtful; see the notes after them.", "values": {"refractive_index_at_long_wavelengths": 3.43, "electronic_permittivity": 11.8, "refractive_index_at_589_nm": 3.38, "refractive_index_at_589_nm_by_polarisation": {"along b": 3.07, "at 23° from c": 3.32, "at 38° from a": 3.73}, "birefringence_at_long_wavelengths": 0.276, "birefringence_at_589_nm": 0.661, "abbe_number": null, "onset_of_direct_absorption_at_1_per_μm_eV": 1.48, "onset_above_band_gap_eV": 0.08, "onset_of_direct_absorption_at_10_per_μm_eV": 1.56, "direct_absorption_at_589_nm_per_μm": 27, "efficiency_of_an_ideal_solar_cell_0.5_μm_thick_by_direct_absorption_percent": 30.0}, "structure": {"cell": {"a": 17.69, "b": 3.495, "c": 8.598, "beta": 105.21}, "sites": [["Tl", "2a", 0, 0, 0], ["V", "2a", 0.1534, 0, 0.4715], ["V", "2a", 0.2067, 0, 0.8414], ["V", "2a", 0.4902, 0, 0.4981], ["V", "2a", 0.7841, 0, 0.1401], ["V", "2a", 0.8462, 0, 0.5097], ["S", "2a", 0.0718, 0, 0.6522], ["S", "2a", 0.2595, 0, 0.3322], ["S", "2a", 0.3328, 0, 0.0032], ["S", "2a", 0.4116, 0, 0.6785], ["S", "2a", 0.58, 0, 0.3169], ["S", "2a", 0.6586, 0, 0.9797], ["S", "2a", 0.7372, 0, 0.6525], ["S", "2a", 0.9214, 0, 0.3272]], "relaxed_in": "r²SCAN", "starting_structure": "a calculated one from the Materials Project"}, "ground_state": {"method": "r²SCAN", "program": "dft", "energy_above_hull_meV_per_atom": 0, "magnetic_order": "ferrimagnetic"}, "notes_on_the_results": {"notes": ["Every transition is moved up by 0.99 eV, which makes the least direct gap 1.48 eV, as in HSE06. The band gap in HSE06 is 1.40 eV, and without phonons nothing is absorbed between the two.", "The transition across r²SCAN's least direct gap, at the zone-boundary point k = (0, 0, 0.5), is weak: its Kane energy 2|p|²/m is 0.06 eV, as a mean over polarisations. The first transition at that point whose mean Kane energy is 1 eV or more lies 1.54 eV higher. But absorption is strong just above that gap, so the transition across the least direct gap doesn't describe the edge.", "The polarisations' onsets lie close together: their spread, from where one reaches 1 per μm to where all do, is 0.04 eV.", "Up to 8 eV, the mean ε₂, smoothed by 0.1 eV, has peaks of 12 at 2.4 eV and 11 at 5.0 eV.", "Light of 589 nm lies above the direct gap, so the index there is the real part of a complex one, which we haven't tested and which can change fast with the wavelength. The mean index doesn't rise from 656 nm to 486, where it is 3.93 and 2.84, so it has no Abbe number.", "Sunlight (AM1.5G) offers 32.8 mA/cm² above the band gap of 1.40 eV, of which a film 500 nm thick on a mirror, with no reflection at its front, absorbs 29.5 by direct transitions. With only the radiative loss of a perfect absorber with that gap, a film's efficiency would be 30.0%. That is as uncertain as the absorption near the edge.", "The shift exceeds the gap that it corrects, so the strength of the absorption near the edge is uncertain. Where that absorption is strong, the index is uncertain too, even at long wavelengths. In a magnet one shift for all transitions is crude, and those within an ion's own shell, which colour many such crystals, are missing. If p, d or f levels of Tl form a band edge, spin–orbit coupling mixes them, which can brighten a weak or forbidden transition, though not one that parity forbids.", "The remaining notes are on the crystal's structure and ground state.", "The crystal's relaxation began in space group C2/m with 14 atoms in the primitive cell, and didn't keep that symmetry.", "Against the structure on which the magnetic orders were first compared, the lowest one's relaxation shifts atoms by up to 0.13 Å.", "Calculated moments can open a gap as narrow as this crystal's in one that is really a metal, as r²SCAN's do in TaSe₂, though a real gap may also be wider."]}, "run_times": {"this_property": ["HSE06 single point with band energies, 2 runs (14 atoms, 36 k-points, bands at 10 k-points, spin-polarised): 81 s to 2.0 min each on 16 vCPUs (AMD EPYC).", "PBEsol+U single point, 9 runs (14 atoms, 15 k-points, spin-polarised): 36 s to 1.9 min each on 4 vCPUs (AMD EPYC), summing to 11 min.", "PBEsol+U search for the lowest filling of the orbitals (14 atoms, 15 k-points, spin-polarised, light settings): 3.9 min on 4 vCPUs (AMD EPYC).", "PBEsol+U single point (14 atoms, 15 k-points, spin-polarised): 13 s on 4 vCPUs (AMD EPYC).", "r²SCAN single point with independent-particle optics (14 atoms, 192 k-points, 96-point k-mesh for the optics, 140 bands, k·p interpolation between the k-points, spin-polarised): 57 s on 16 vCPUs (AMD EPYC).", "r²SCAN single point with independent-particle optics (14 atoms, 192 k-points, 1 k-point for the optics, 43 empty bands, spin-polarised): 72 s on 16 vCPUs (AMD EPYC).", "Together these used 2.5 vCPU-hours."]}}